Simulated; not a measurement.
{"step": "CH2CHCHN(CH2)CH2* → CH2NCH2* + CH2CHCH*", "covered_by": "O*, 9 in the cell, or 7.8 a nm²", "face": "NiSi₂(111)", "about": "Part of a network of reactions for the thermal atomic layer deposition of NiSi2 on itself. The slab was cut from the crystal at rev-vdW-DF2's lattice (a = 5.437 Å), and is 10.9 Å thick, with its lowest 50% of atoms held and Si outermost. In rev-vdW-DF2 it had the lowest surface energy of 18 endings of 9 low-index faces that aren't polar, each in its smallest cell, at chemical potentials midway between those of the film's equilibria with its two neighbouring solids. In rev-vdW-DF2's tests of this slab with Cl, CO and an adatom, a finer k-mesh than the energies' moved an energy of adsorption by up to 0.02 eV (2.5%), a wider cell (where the site was the same) by 0.009 eV (1.1%), and more held layers by 0.01 eV (1.2%), where the percentages are of those energies' mean size.", "method": "Plane-wave PAW DFT in our DFT code. rev-vdW-DF2 made the structures and vibrations, from starts that learned potentials proposed, and r²SCAN+rVV10, optB88-vdW and RPBE are single points on those structures. optB88-vdW is close kin to rev-vdW-DF2, so their agreement shows little. RPBE has no dispersion, so it binds large fragments too weakly, to the slab and to each other. A star marks what is adsorbed. Energies are electronic, with no zero-point energy unless they say so. PET-MAD ran with D3 dispersion. The slab is Ni36Si72, with its lowest 54 atoms held, in a cell of 1.15 nm² by 27.5 Å, with a dipole correction. Its k-mesh is 2×2 shifted for structures and 3×3 shifted for energies, which are extrapolated from a Gaussian smearing of 0.2 eV. Each energy had a search for lower electronic states. rev-vdW-DF2's also tested for a magnet, and the other methods have spin only where it found one. In a bond or a structure the slab's atoms are marked (s) and the layer's (l), and z is from the slab's highest atom under the layer alone. Atoms count as bonded within 1.22 times the sum of their covalent radii plus 0.1 Å, and hollows of different stacking aren't told apart. Wavenumbers are with the slab held still, so by the reduced mass the stretch of a bond to one of its atoms is too low, by up to about half where that atom is much the lighter. The layer is held still too, so the stretch of a heavy atom's bond to one of its light atoms can be several times too low. The layer's copies are spectators, and whatever the equation names is added to them. Every structure has that same count, which stay whole on the slab but are arranged anew, and its energy is taken against the layer alone, as its own search arranged it, which needn't be the lowest way. What is added can squeeze the spectators into the rest of a small cell, which can cost more than on a wide face at this coverage. Only a metal atom that is added, bare or in a complex, may bond to spectators, and not if one of its ligands is their like. Any other bond to one counts as another species, and so as another step. Whether such a layer would form, or last at a process's temperature, isn't tested here. Each reactant and product is at its lowest found, in a cell of its own with the whole layer.", "the_layer_alone_in_rev-vdW-DF2": {"copies_by_their_bonds": {"O to 1 Ni and 1 Si": 5, "O to 2 Si": 3, "O to 1 Ni and 2 Si": 1}, "copies_under_a_slab_atom": 1, "it_rebuilds_the_face": "It moves atoms of the slab by up to about 1.8 Å."}, "search": "The learned potential PET-MAD began 18 scans and 40 guesses with the bonds half made, tried tops in 112 further arrangements of the spectators, and refined the lowest. Another search began from a low pose of CH2CHCHN(CH2)CH2* that DFT had relaxed. DFT tried only the lowest few paths, and a lower one may exist. Moves between sites, of the spectators too, are taken to be faster than the step.", "known_errors": ["Against 15 barriers of small molecules on Ru, Rh, Ir and NiAl, derived from measurements (three are those of functionals that match molecular beams, one of them RPBE), the mean absolute error was 0.41 eV (46% of the mean size) in rev-vdW-DF2, 0.50 (55%) in r²SCAN+rVV10, 0.35 (39%) in optB88-vdW and 0.16 (18%) in RPBE. On average rev-vdW-DF2 put the 7 from the gas 0.56 eV (77%) too low, the 5 splittings on the surface 0.29 eV (31%) too low and the 3 recombinations 0.28 eV (22%) too high. In rev-vdW-DF2, 29 differences between them of over 0.2 eV (0.87 on average) were 58% off, and 86% had the right sign. So rev-vdW-DF2 missed our pass mark (0.2 eV and 25%, with differences under 50% off and 85% right in sign). RPBE met it. Trends between faces are barely tested. No measured case had a halogen, a precursor or a large ligand, or was on Mo or a silicide.", "That check is of clean faces. Among spectators only two values were checked, water's binding among O on Ru and CO's barrier to burning among O on Rh (with 0.44 of a layer, against the measured 0.5), and the mean absolute error was 0.18 eV (20% of the mean size) in rev-vdW-DF2, 0.33 (37%) in r²SCAN+rVV10, 0.18 (21%) in optB88-vdW and 0.27 (30%) in RPBE. These are too few for a pass.", "A lower arrangement may exist. A fragment that is no step's reactant has seldom had such a start.", "Of 161 random states and tops on covered faces, a search twice as long from another seed found one lower by over 0.1 eV for 29 (18%), by 1.12 eV at most, and only a higher one for 25. It found one for 1 of the 2 that had none.", "In 14 random cases with no spin in the narrower cells, VASP's r²SCAN+rVV10 gave the saddles' heights over their two ends within 0.008 eV of this program's on average (1.0% of their mean size), and 0.04 eV at worst."], "outcome": "The top is a saddle that was converged on DFT's forces, with a negative curvature along its mode. DFT relaxations from its two sides gave the structures before and after it. Those could stop at 0.05 eV/Å, so either may be a shelf and no true minimum.", "top_above_the_reactants_eV": {"covered": {"rev-vdW-DF2": 1.56, "r²SCAN+rVV10": 1.53, "optB88-vdW": 1.57, "RPBE": 1.72, "range": "0.19 eV, 12% of their mean size (0.04 eV without RPBE)"}, "clean": {"rev-vdW-DF2": 1.41, "r²SCAN+rVV10": 1.51, "optB88-vdW": 1.39, "RPBE": 1.33}}, "top_above_the_products_eV": {"clean": {"rev-vdW-DF2": 1.41, "r²SCAN+rVV10": 1.64, "optB88-vdW": 1.41, "RPBE": 1.39}}, "reaction_energy_eV": {"clean": {"rev-vdW-DF2": 0.0, "r²SCAN+rVV10": -0.12, "optB88-vdW": -0.03, "RPBE": -0.05}}, "rates": {"about": "By transition-state theory, at kT/h over the highest in free energy of the top and the two sides, with no tunnelling, diffusion or count of equivalent paths. Where two fragments meet, a constant is per site, and is to be multiplied by both coverages. The adsorbate's atoms vibrate harmonically on a rigid slab, with imaginary modes and those under 50 cm⁻¹ raised to that, which understates the entropy of what is loosely bound. They leave out the layer's own vibrations and the entropy of its arrangements.", "°C": [200, 300, 400], "forward": {"rev-vdW-DF2_zero_point_change_to_the_top_eV": -0.16, "rev-vdW-DF2_prefactor_over_the_top_at_300_°C_per_s": "1.3e+13", "log10_rate_constant_per_s": {"rev-vdW-DF2": [-1.9, 0.8], "r²SCAN+rVV10": [-1.5, 1.1, 3.0], "optB88-vdW": [-2.0, 0.7, 2.6], "RPBE": [-3.6, -0.6, 1.5], "range_without_RPBE": [0.5, 0.4, 0.4]}}}, "in_rev-vdW-DF2": {"apart": {"CH2CHCHN(CH2)CH2*": "C to 1 Si (×4)", "CH2NCH2*": "C to 1 Si (×2); N to 1 Si", "CH2CHCH*": "C to 2 Ni and 1 Si; C to 1 Si (×2)"}, "along_the_path": {"before": {"eV_against_the_top_on_the_structures_mesh": -1.53, "parting_C6–N8_Å": 1.32, "bonded": "C to 1 Si (×4)"}, "top": {"eV_against_the_top_on_the_structures_mesh": 0.0, "parting_C6–N8_Å": 1.89, "bonded": "C to 1 Si (×4); N to 1 Ni"}, "after": {"eV_against_the_top_on_the_structures_mesh": -0.42, "parting_C6–N8_Å": 2.72, "bonded": "C to 1 Si (×4); N to 1 Ni"}}, "at_the_top": {"bonds_to_the_slab_Å": {"C1–Si(s)": [1.95], "C6–Si(s)": [1.92], "N8–Ni(s)": [2.06], "C9–Si(s)": [1.93], "C12–Si(s)": [1.93]}, "own_bonds_Å": {"C1–C4": 1.46, "C4–C6": 1.41, "N8–C9": 1.49, "N8–C12": 1.49}, "bader_charge_e": -2.29, "bader_charges_e": {"C1": -0.61, "C4": -0.02, "C6": -0.52, "N8": -0.82, "C9": -0.35, "C12": -0.34}, "work_function_eV": {"the_layer_alone": 5.93, "with_it": 4.99}, "wavenumbers_cm-1": "379i 133 169 206 242 305 351 387 393 439 464 544 587 629 663 685 718 762 826 945 999 1020 1065 1104 1116 1131 1158 1179 1200 1253 1329 1372 1391 1401 2592 2926 2942 2947 2982 3000 3018 3041", "to_the_nearest_spectators_Å": ["H3–O(l) 2.82", "C1–O(l) 2.85", "C1–O(l) 3.10"]}}, "doubts": ["Some of these results are doubtful; see the notes after them."], "notes_on_the_results": {"doubts": ["CH2CHCHN(CH2)CH2*, with the layer, moves an atom of the slab by about 2.16 Å, so it doesn't simply lie on the face as that was cut.", "In rev-vdW-DF2 1 of 2 starts of CH2CHCHN(CH2)CH2* didn't stay as they were. The lowest of those moved an atom of the surface by 2.4 Å, 0.50 eV below the given state, which may be short-lived.", "CH2NCH2*, with the layer, moves an atom of the slab by about 2.11 Å, so it doesn't simply lie on the face as that was cut.", "In rev-vdW-DF2 1 of 4 starts of CH2NCH2* didn't stay as they were. The lowest of those moved an atom of the surface by 2.4 Å, 0.74 eV above the given state.", "CH2CHCH*, with the layer, moves an atom of the slab by about 2.31 Å, so it doesn't simply lie on the face as that was cut.", "The top, with the layer, moves an atom of the slab by about 1.96 Å, so it doesn't simply lie on the face as that was cut.", "The top is taken against the reactant's rearranged layer too."]}, "run_times": ["a search for a fragment's layers with the learned potential PET-MAD (126 atoms): 10,019 s on 16 vCPUs (AMD EPYC).", "anneals by molecular dynamics, and relaxations with a learned potential, and not DFT (117 atoms): 36 s on one shared H100.", "relaxations with a learned potential, and not DFT (117 atoms): 1 s on one shared H100.", "rev-vdW-DF2 relaxation of a slab in our DFT code, 5 runs (117 atoms): 93 to 438 s each on 16 vCPUs (AMD EPYC, Intel Xeon).", "rev-vdW-DF2 single point on a slab in our DFT code, with a search for lower electronic states, 5 runs (117 to 131 atoms): 50 to 1,128 s each on 16 vCPUs (AMD EPYC, Intel Xeon).", "a search for a fragment's poses with the learned potential PET-MAD (122 atoms): 702 s on 16 vCPUs (AMD EPYC).", "a search for a step's saddles with the learned potential PET-MAD, 3 runs (122 to 131 atoms): 1,370 to 3,437 s each on 16 vCPUs (AMD EPYC, Intel Xeon).", "a search for a fragment's poses among spectators with the learned potential PET-MAD (131 atoms): 2,109 s on 16 vCPUs (AMD EPYC).", "rev-vdW-DF2 search for a saddle and its ends in our DFT code, with the learned potential PET-MAD choosing the steps, 3 runs (131 atoms): 671 to 3,272 s each on 16 vCPUs (AMD EPYC, Intel Xeon).", "r²SCAN+rVV10 single point on a slab in our DFT code, with a search for lower electronic states, 3 runs (117 to 131 atoms): 260 to 276 s each on 16 vCPUs (AMD EPYC, Intel Xeon).", "optB88-vdW single point on a slab in our DFT code, with a search for lower electronic states, 3 runs (117 to 131 atoms): 87 to 234 s each on 16 vCPUs (AMD EPYC, Intel Xeon).", "RPBE single point on a slab in our DFT code, with a search for lower electronic states, 3 runs (117 to 131 atoms): 60 to 167 s each on 16 vCPUs (AMD EPYC, Intel Xeon).", "rev-vdW-DF2 relaxation of a held top in our DFT code, with the learned potential PET-MAD choosing the steps (131 atoms): 227 s on 16 vCPUs (Intel Xeon).", "rev-vdW-DF2 force constants of an adsorbate by finite differences in our DFT code, 3 runs (131 atoms): 559 to 962 s each on 16 vCPUs (AMD EPYC, Intel Xeon)."]}